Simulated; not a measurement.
{"formula": "RbMgScCl6", "space_group": "P-31c", "property": "electric field gradients and quadrupole couplings", "method": {"name": "r²SCAN+rVV10", "program": "dft", "known_error": "In our tests on 74 crystals, 83 quadrupole couplings of various elements lay typically 10% from the measured ones, and within 25% four times in five, though small ones can be far off."}, "notes": ["The gradients are for atoms at rest. Vzz is the tensor's principal value of largest size. A coupling is the size of eQVzz/h, for the isotope's tabulated quadrupole moment Q (Stone, IAEA, INDC(NDS)-0833, 2021).", "The remaining notes are on the crystal's structure and ground state.", "The gap of a halide in r²SCAN+rVV10 is typically 25 to 35% too narrow, by our tests."], "values": {"sites": {"Rb": {"Vzz_1e21_V_per_m2": -2.86, "asymmetry": 0.0, "isotope": "87Rb", "quadrupole_coupling_size_MHz": 9.24, "highest_NQR_line_MHz": 4.62}, "Mg": {"Vzz_1e21_V_per_m2": -0.03, "asymmetry": 0.0, "isotope": "25Mg", "quadrupole_coupling_size_MHz": 0.143, "highest_NQR_line_MHz": 0.043}, "Sc": {"Vzz_1e21_V_per_m2": -0.016, "asymmetry": 0.0, "isotope": "45Sc", "quadrupole_coupling_size_MHz": 0.087, "highest_NQR_line_MHz": 0.019}, "Cl": {"Vzz_1e21_V_per_m2": -4.94, "asymmetry": 0.58, "Vzz_axis": "at 89° to its shortest bond (to Sc)", "isotope": "35Cl", "quadrupole_coupling_size_MHz": 9.77, "highest_NQR_line_MHz": 5.15}}}, "structure": {"cell": {"a": 6.474, "c": 14.372}, "sites": [["Rb", "2b", 0, 0, 0], ["Mg", "2c", "1/3", "2/3", 0.25], ["Sc", "2d", "2/3", "1/3", 0.25], ["Cl", "12i", 0.0008, 0.3717, 0.6507]], "relaxed_in": "r²SCAN+rVV10", "starting_structure": "a calculated one from the Alexandria database"}, "ground_state": {"method": "r²SCAN+rVV10", "program": "dft", "energy_above_hull_meV_per_atom": 15, "magnetic_order": "none"}, "notes_on_the_results": {"notes": ["By Löwdin's projections, Cl's p orbital along the axis of Vzz holds 1.92 electrons, and the two across it 1.85 each on average. These counts move charge from anions to cations, so they compare only between sites with like neighbours, and to about 0.03 electron. In our tests an imbalance of under 0.2 electron followed the gradient poorly."]}, "run_times": {"this_property": ["r²SCAN+rVV10 single point with electric field gradients (18 atoms, 108 k-points): 9 s on 16 vCPUs (Intel Xeon).", "r²SCAN+rVV10 single point (18 atoms, 108 k-points): 25 s on 16 vCPUs (Intel Xeon).", "Together these used 9.1 vCPU-minutes."]}}